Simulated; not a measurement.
{"formula": "TlCdCl2F", "space_group": "P2_1/m", "property": "refractive index and optical absorption", "method": {"name": "r²SCAN+rVV10 by independent particles, moved to HSE06's gap, without excitons, local fields, phonons or spin–orbit coupling", "program": "dft", "known_error": "In our tests on 54 crystals with direct gaps over 1.2 eV, it missed the refractive index measured below the gap by 3% on average, while Abbe numbers were about a quarter too high, and absorption near the edge was often only half the measured."}, "notes": ["Local fields would lower the index and the absorption most for light polarised perpendicular to its layers. In our tests on four layered semiconductors, that index less the one within the layers was 0.2 to 0.6 too high, so a large birefringence may be half the real one, and a small one many times too small or of the wrong sign. If p, d or f levels of Tl form a band edge, spin–orbit coupling mixes them, which can brighten a weak or forbidden transition, though not one that parity forbids, and can shrink the spread between polarisations.", "The onsets rest on HSE06's gap, which is too narrow in such halides, and leave out excitons, which lower a real edge and so take back part of that error. In our tests on five, that gap lay from 1.5 eV under the measured edge of absorption to 0.3 above it.", "In our tests on five halides of Tl or Pb, HSE06's gap with the coupling was 0.4 to 1.0 eV narrower than the measured one.", "Coordinates of k are in the reciprocal axes of the conventional cell.", "The remaining notes are on the crystal's structure and ground state.", "Without spin–orbit coupling, the gap in r²SCAN+rVV10 of a halide of Tl or Pb is typically about 10% too narrow."], "values": {"refractive_index_at_long_wavelengths": 1.88, "electronic_permittivity": 3.54, "refractive_index_at_589_nm": 1.92, "refractive_index_at_589_nm_by_polarisation": {"at 25° from a": 1.89, "at 43° from c": 1.93, "along b": 1.95}, "birefringence_at_long_wavelengths": 0.051, "birefringence_at_589_nm": 0.057, "abbe_number": 29, "onset_of_direct_absorption_at_1_per_μm_eV": 4.81, "onset_above_band_gap_eV": 0.19, "onset_of_direct_absorption_at_10_per_μm_eV": 5.34, "direct_absorption_at_589_nm_per_μm": 0, "efficiency_of_an_ideal_solar_cell_0.5_μm_thick_by_direct_absorption_percent": 0.0}, "structure": {"cell": {"a": 7.788, "b": 3.897, "c": 8.353, "beta": 107.53}, "sites": [["Tl", "2e", 0.1281, 0.25, 0.3394], ["Cd", "2e", 0.3598, 0.25, 0.8078], ["Cl", "2e", 0.5845, 0.25, 0.3728], ["Cl", "2e", 0.7055, 0.25, -0.0047], ["F", "2e", 0.0815, 0.25, 0.6435]], "relaxed_in": "r²SCAN+rVV10", "starting_structure": "a calculated one from the Alexandria database"}, "ground_state": {"method": "r²SCAN+rVV10", "program": "dft", "energy_above_hull_meV_per_atom": 42, "magnetic_order": "none"}, "notes_on_the_results": {"notes": ["Every transition is moved up by 0.69 eV, which makes the least direct gap 4.77 eV, as in HSE06. The band gap in HSE06 is 4.62 eV, and without phonons nothing is absorbed between the two.", "The transition across r²SCAN+rVV10's least direct gap, at the zone-boundary point k = (0, 0, 0.5), is forbidden or nearly so: its Kane energy 2|p|²/m is under 0.01 eV. The first transition at that point whose mean Kane energy is 1 eV or more lies 0.52 eV higher.", "Some polarisation reaches 1 per μm at 4.78 eV, and at 5.26 eV all of them do, a spread of 0.48 eV. The first polarisation lies nearly perpendicular to the bc plane and the last along b, 90° apart.", "Up to 12 eV, the mean ε₂, smoothed by 0.1 eV, has peaks of 3.4 at 5.7 eV, 4.9 at 7.4 eV and 3.2 at 11.0 eV.", "Spin–orbit coupling, which is left out, narrows the band gap by 0.06 eV, but hardly changes the least direct one."]}, "run_times": {"this_property": ["HSE06 single point with band energies (10 atoms, 30 k-points, bands at 10 k-points): 14 s on 16 vCPUs (AMD EPYC).", "r²SCAN+rVV10 single point with independent-particle optics (10 atoms, 72 k-points, 36-point k-mesh for the optics, 99 bands, k·p interpolation between the k-points): 44 s on 4 vCPUs (Intel Xeon).", "r²SCAN+rVV10 single point with independent-particle optics (10 atoms, 72 k-points, 1 k-point for the optics, 23 empty bands): 22 s on 4 vCPUs (Intel Xeon).", "Together these used 8.1 vCPU-minutes."]}}